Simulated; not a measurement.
{"formula": "SrHfN2", "space_group": "R-3m", "property": "point defect", "of": {"defect": "Sr on Hf's site"}, "method": {"name": "HSE06 supercell at one k-point, with the atoms held where r²SCAN left them after a search in PBEsol, and corrected for its size", "program": "VASP 6.6.1, with our DFT code for the band gap and the permittivities, and pydefect 0.10.1 for the correction", "known_error": "This sort of defect wasn't checked systematically, but donors' levels deeper than 0.1 eV were 0.3 eV from measured ones on average, and anion vacancies' 0.5 eV."}, "notes": ["Charges from +4 to −2 were calculated, in a supercell of 64 atoms whose images lie 9.7 Å apart. There, at one mean-value k-point, away from Γ, VASP relaxed 23 defect structures with PBEsol, and then, with r²SCAN, the best at each charge that the defect held. A relaxation stops, often at its first step in the second functional, once it is predicted to gain under 4 meV more in the first or 8 meV in the second, and that gain is counted. One that runs out of steps may have up to 50 meV left. The size correction (after Kumagai and Oba) uses a static permittivity of 39 to 143 by axis.", "This Sr has no valence electron left to give once the defect's charge is −2, so at +4 the further holes are on the host's atoms. Only the nearest neighbours are listed, so longer bonds may be left out.", "The remaining notes are on the crystal's structure and ground state.", "A real form can lie above another if it is made at high pressure or temperature. DFT can also misrank two forms, as r²SCAN puts rutile above anatase, and hcp Co above bcc."], "caution": "Some of these results are doubtful; see the notes after them.", "structure": {"cell": {"a": 3.341, "c": 17.712}, "sites": [["Sr", "3a", 0, 0, 0], ["Hf", "3b", 0, 0, 0.5], ["N", "6c", 0, 0, 0.2328]], "relaxed_in": "r²SCAN", "starting_structure": "a calculated one from the Materials Project"}, "values": {"host_band_gap_eV": 1.19}, "ground_state": {"method": "r²SCAN", "program": "our DFT code", "energy_above_hull_meV_per_atom": 17, "magnetic_order": "none"}, "notes_on_the_results": {"notes": ["VASP then ran HSE06 on six of the defect's structures and on the perfect cell, with the atoms held. Those are the states that were stable in r²SCAN or might become so, and the hybrid hasn't tested any other charge. The valence-band top is the perfect cell's highest level, moved by r²SCAN's step from its k-point to the true top, and the gap of 1.2 eV is HSE06's by our DFT code. These values leave out spin–orbit coupling, which narrows the ground state's gap by 0.04 eV.", "The study in r²SCAN has these doubts. A separate search, for the crystal's doping limits, found this defect lower, with a formation energy at the valence-band top of 3.89 eV at a charge of −1. So which charges are stable isn't settled, nor is any level or energy that this undercuts. Whether a charge more positive than −1 is stable isn't known, since that turns on an energy that this method can't give. The hybrid ran only on its structures, so a level beside a charge of 0, −1 and −2 isn't settled here either.", "As the Fermi level rises through the gap, the defect's charge seems to go from +4 to +3, then −2. (+4/+3) isn't settled, and came out 0.07 eV above the valence-band top and 1.12 eV below the conduction-band bottom. (+3/−2) isn't settled: at a charge of 0, a further hole may well be held like the one before it, but this method can't show by how much. The charge of +3 may not be stable at all, since the state at a charge of −1 may lie lower.", "Counting from the valence-band top, the study from r²SCAN's energies, in the same gap, has (+4/0) at 0.08 eV; (0/−2) unsettled at 0.26 eV. Not all of that study's levels are settled.", "At a charge of −2, it has 6 N at 2.47 Å, where Hf had 6 N at 2.26 Å. At a charge of +3, with one unpaired electron and 59% of the atoms' spin on two N, it has 6 N at 2.45 to 2.56 Å, where Hf had 6 N at 2.26 Å, and one N atom has moved 1.9 Å off its site, and two N have formed a bond of 1.40 Å. At a charge of +4, it has 6 N at 2.44 to 2.60 Å, where Hf had 6 N at 2.26 Å, and one N atom has moved 2.0 Å off its site, and two N have formed a bond of 1.35 Å.", "At a charge of +4, HSE06 leaves a force of 1.6 eV/Å, net of any in the perfect cell, on an atom, so that state might gain up to some tenths of an eV by relaxing.", "That near the valence-band top, and at so high a charge, (+4/+3) may not lie in the gap at all, given the error of the correction for the cell's size.", "These further numbers aren't settled. By HSE06's own states, at +4, +3, +2, +1, 0 and −2, (+3/−2) lies 0.23 eV above the valence-band top.", "The remaining notes are on the crystal's structure and ground state.", "The crystal lies 17 meV per atom above another structure of this formula, one from the Materials Project in space group P4/nmm.", "At its size, the gap in r²SCAN is typically 20 to 40% too narrow, by our tests, and can be under half the real one."]}, "run_times": {"this_property": ["Our DFT code, r²SCAN single point (4 atoms, 196 k-points): 7 s on 4 vCPUs (Intel Xeon).", "Our DFT code, HSE06 single point (4 atoms, 256 k-points): 21 s on 16 vCPUs (AMD EPYC).", "Our DFT code, r²SCAN single point with band energies (4 atoms, 432 k-points, bands at 4 k-points): 10 s on 4 vCPUs (Intel Xeon).", "Our DFT code, r²SCAN DFPT Γ-point phonons, permittivity and Born charges with their ground state (4 atoms, 400 k-points, 1,350-point k-mesh for the density and further k-points of its own for the field's response): 3.5 min on 4 vCPUs (AMD EPYC).", "pydefect, finite-size charge corrections, 33 runs: 2 to 6 s each on 4 vCPUs, summing to 88 s.", "Its runs, timed or not, include those on the perfect crystal, and the semilocal search for the defect's structures."]}}